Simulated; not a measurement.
{"formula": "MgTa2O6", "space_group": "Pbcn", "property": "dielectric response", "method": {"name": "r²SCAN perturbation theory, at 0 K", "program": "dft", "known_error": "In our tests against measurements, in r²SCAN, electronic permittivities under 5, in transition metals' compounds, were typically 10% off (4 crystals), and static ones under 20 were 4% off (85, mostly measured at room temperature)."}, "notes": ["The indices and the reflectance, at normal incidence, hold well below the gap and above the vibrations, and the polarisability is by Clausius and Mossotti's relation. A single permittivity is a mean over directions, and the single index and the reflectance follow from the mean electronic permittivity. The principal indices are listed lowest first, and the birefringence is their spread.", "Tensors have x along a and y in the plane of a and b, and a Born tensor is that of the atom at its site's listed position, with a row for each direction of the field. An element's sites are numbered in the structure's order.", "The listed frequencies are harmonic, at Γ and transverse, with each degenerate set given once. Stability away from Γ wasn't calculated.", "The values leave out spin–orbit coupling.", "The remaining notes are on the crystal's structure and ground state.", "In a wide-gap oxide of Ti, V, Nb, Ta, Mo or W, the gap in r²SCAN is typically 0 to 15% below the measured edge of absorption, by our tests."], "structure": {"cell": {"a": 14.19, "b": 5.713, "c": 5.038}, "sites": [["Mg", "4c", 0, 0.1606, 0.25], ["Ta", "8d", 0.1598, 0.3215, 0.7424], ["O", "8d", 0.0793, 0.1155, 0.5902], ["O", "8d", 0.0962, 0.3952, 0.0712], ["O", "8d", 0.2442, 0.3745, 0.4176]], "relaxed_in": "r²SCAN", "starting_structure": "a guess, made by putting other elements into another crystal's structure, and relaxing or resizing it with learned potentials"}, "values": {"static_permittivity": 17.6, "electronic_permittivity": 4.19, "ionic_permittivity": 13.4, "refractive_index": 2.05, "principal_refractive_indices": [1.968, 2.031, 2.136], "birefringence": 0.168, "reflectance_below_the_gap": 0.118, "electronic_polarisability_Å3_per_formula_unit": 12.6, "static_permittivity_tensor": [[12.4, 0, 0], [0, 16.3, 0], [0, 0, 24.2]], "electronic_permittivity_tensor": [[3.87, 0, 0], [0, 4.12, 0], [0, 0, 4.56]], "born_charges_e": [{"site": "Mg", "mean": 2.66, "tensor": [[3.3, 0, 0.05], [0, 2.42, 0], [0, 0, 2.25]]}, {"site": "Ta", "mean": 5.7, "tensor": [[4.68, 0.02, 0.29], [-0.74, 5.65, 0.57], [0.21, -0.76, 6.77]]}, {"site": "O1", "mean": -2.11, "tensor": [[-2.36, -0.98, -0.66], [-1.0, -2.29, -0.64], [-0.61, -0.41, -1.69]]}, {"site": "O2", "mean": -2.41, "tensor": [[-1.72, -0.33, 0.41], [-0.23, -2.27, -0.94], [0.54, -1.06, -3.25]]}, {"site": "O3", "mean": -2.5, "tensor": [[-2.26, 0.89, 0.96], [1.27, -2.3, -0.29], [1.21, -0.05, -2.95]]}], "infrared_active_frequencies_cm-1": [102, 112, 138, 163, 182, 207, 212, 221, 221, 227, 238, 253, 255, 270, 307, 308, 328, 328, 346, 374, 397, 410, 429, 446, 452, 474, 481, 514, 535, 545, 572, 633, 636, 718, 723, 841, 859, 882], "permittivity_that_each_adds": [0.01, 0.3, 0.43, 0.45, 0.04, 0.0, 0.0, 0.61, 0.98, 0.48, 0.17, 2.32, 1.03, 0.65, 1.45, 0.25, 0.17, 0.62, 0.63, 0.04, 0.04, 0.34, 0.04, 0.21, 0.48, 0.04, 0.13, 0.1, 0.2, 0.49, 0.15, 0.05, 0.06, 0.29, 0.1, 0.06, 0.01, 0.03], "other_optical_frequencies_cm-1": [62, 64, 83, 98, 118, 119, 123, 137, 157, 161, 168, 177, 180, 192, 197, 216, 229, 238, 251, 264, 265, 266, 272, 287, 287, 289, 300, 317, 318, 321, 325, 332, 333, 342, 346, 358, 365, 383, 406, 412, 415, 417, 422, 448, 463, 469, 471, 476, 524, 527, 530, 544, 558, 596, 601, 622, 629, 652, 688, 697, 735, 825, 830, 860, 868, 910, 912], "highest_polar_longitudinal_frequency_cm-1": 904}, "measured": ["Measured on MgTa2O6 (P42/mnm): refractive index 2.18 (along c, direct focusing in a polarizing microscope).", "Measured on MgTa2O6 (P42/mnm): refractive index 2.07 (in the basal plane, direct focusing in a polarizing microscope).", "Measured on MgTa2O6 (P42/mnm): static permittivity 30.5 (powder, microwave dielectric measurement).", "Measured on MgTa2O6 (P42/mnm): static permittivity 28 (ceramic, 298 K).", "Measured on MgTa2O6 (P42/mnm): static permittivity 30.3 (ceramic, microwave frequency)."], "ground_state": {"method": "r²SCAN", "program": "dft", "energy_above_hull_meV_per_atom": 0, "magnetic_order": "none"}, "notes_on_the_results": {"notes": ["Of the 13.4 that the ions add to the mean permittivity, 2.32 comes from the vibration at 253 cm⁻¹ (kinetic energy 80% O and 11% Ta) and 1.45 from that at 307 cm⁻¹ (74% O and 19% Mg). The lowest vibration that adds 0.1 or more is at 112 cm⁻¹ (94% Ta), and adds 0.30. The polar vibrations' mean frequency, weighted by what each adds and taken over inverse squares, is 252 cm⁻¹.", "The lowest optical vibration's kinetic energy is 84% Ta and 16% O, and the highest one's 94% O.", "The structure's symmetry forbids piezoelectricity."]}, "run_times": {"this_property": ["r²SCAN DFPT Γ-point phonons, permittivity and Born charges with their ground state (36 atoms, 24 k-points, further k-points of its own for the field's response): 77 s on 16 vCPUs (AMD EPYC)."]}}